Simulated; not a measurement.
{"formula": "Bi4V2O11", "space_group": "Cm", "property": "point defect", "of": {"defect": "Bi vacancy", "site_is_one_of": [["Bi", "4b", 0, 0.1612, 0], ["Bi", "4b", 0.0706, 0.3238, 0.4774]]}, "method": {"name": "r²SCAN supercell at one k-point, searched from several starting structures in PBEsol, corrected for its size, and set against HSE06's band edges", "program": "VASP 6.6.1, with our DFT code for the band edges and the permittivity, and pydefect 0.10.1 for the correction", "known_error": "This sort of defect wasn't checked systematically, but donors' levels deeper than 0.1 eV were 0.4 eV from measured ones on average, and anion vacancies' 0.6 eV; formation energies were 0.5 eV off for Schottky and Frenkel pairs, nearly all in halides, and a like calculation of neutral oxygen vacancies was 0.8 eV off."}, "notes": ["Charges from +1 to −3 were calculated, in a supercell of 68 atoms whose images lie 9.9 Å apart. There, at one mean-value k-point, away from Γ, VASP relaxed 32 defect structures with PBEsol, and then, with r²SCAN, the best at each charge that the defect held. A relaxation stops, often at its first step in the second functional, once it is predicted to gain under 4 meV more in the first or 8 meV in the second, and that gain is counted. One that runs out of steps may have up to 50 meV left. The size correction (after Kumagai and Oba) uses a static permittivity of 29 to 44 by axis.", "The band edges are HSE06's, by our DFT code, 3.7 eV apart. Aligned by the mean electrostatic potential, HSE06's valence-band top lies 0.49 eV below r²SCAN's, and its conduction-band bottom 0.40 eV above r²SCAN's, whose gap is 2.80 eV with the supercell's settings. These values leave out spin–orbit coupling, which narrows the ground state's gap by 0.18 eV. Unless it is said below, a deep level stays put while those edges move, so its depth changes by that edge's shift.", "Each charge's spin was chosen at a k-point that splits degenerate levels, and in PBEsol unless another came close there, so a higher one may be the true one. Only the nearest neighbours are listed, so longer bonds may be left out.", "The remaining notes are on the crystal's structure and ground state.", "With spin–orbit coupling a gap in r²SCAN is usually too narrow, so it needn't be nearer the real one than the gap without."], "caution": "Some of these results are doubtful; see the notes after them.", "structure": {"cell": {"a": 5.68, "b": 15.153, "c": 5.63, "beta": 92.21}, "sites": [["Bi", "4b", 0, 0.1612, 0], ["Bi", "4b", 0.0706, 0.3238, 0.4774], ["V", "2a", 0.0725, 0, 0.5125], ["V", "2a", 0.502, 0, 0.9422], ["O", "2a", 0.2795, 0, 0.119], ["O", "2a", 0.3731, 0, 0.6435], ["O", "2a", 0.9185, 0, 0.7546], ["O", "4b", 0.132, 0.3988, -0.0022], ["O", "4b", 0.3007, 0.2471, 0.2246], ["O", "4b", 0.3202, 0.2501, 0.7071], ["O", "4b", 0.4914, 0.4023, 0.3817]], "relaxed_in": "r²SCAN", "starting_structure": "a calculated one from the Alexandria database"}, "values": {"stable_charges": null, "transition_levels": null, "formation_energy_with_fermi_level_at_valence_band_top_eV": null, "formation_energy_with_fermi_level_in_mid_gap_eV": null}, "ground_state": {"method": "r²SCAN", "program": "our DFT code", "energy_above_hull_meV_per_atom": 17, "magnetic_order": "none"}, "notes_on_the_results": {"notes": ["The perfect crystal gains by a distortion that a defect or a carrier set off in another calculation, so it is probably unstable at 0 K, and these numbers are for the undistorted form.", "The defect's levels aren't settled, since at a charge of +1, −1 and −2 the whole cell rearranged. Started from the same rearrangement, the perfect supercell gains nothing that matters in PBEsol, so the rearrangement is the defect's own, and reaches too far for this cell.", "The study goes on without counting those runs of the defect, so none of the numbers below is settled. As the Fermi level rises through the gap, the defect's charge goes from +1 to −3. (+1/−3) lies 1.34 eV above the valence-band top and 2.35 eV below the conduction-band bottom. It takes more than one electron at once (negative U), and there the charge 0 lies 0.33 eV higher, −1 lies 0.71 eV higher and −2 lies 0.59 eV higher with its hole self-trapped (and its self-interaction taken out).", "At a charge of −3, its 4 nearest O (at first 2.19 to 2.32 Å away) move by 0.1 to 0.4 Å outwards. At a charge of +1, with two unpaired electrons and 96% of the atoms' spin on two O, one O atom nearby moves 1.3 Å towards the site, and then has 1 O at 1.23 Å, while one other O atom moves 1.0 Å towards the site.", "Formation energy, not settled: 2.16 eV with the Fermi level in mid-gap (2.34 eV at the valence-band top and −3.38 eV at the conduction-band bottom), under the conditions of growth that favour the defect most, with a chemical potential, counted from the element at 0 K, of −1.60 eV for Bi, in equilibrium with O₂ gas at 1000 K and 1 bar, solid BiVO₄ from the Materials Project and solid Bi₂₄V₂O₄₁ from the Materials Project. Under the conditions that favour it least, it costs 0.90 eV more. Where the energy is below zero, the defect would form until it had moved the Fermi level. These energies put the crystal 7 meV per atom above its competing phases of other formulas, which is within the functional's error, so it is taken as level with them, which narrows the chemical potentials' range or fixes them.", "At a charge of +1 the defect can capture an electron from the conduction-band bottom, which frees 2.02 eV. Its luminescence isn't settled, since its levels aren't, so these numbers are only for information. The atoms then move, by 6.4 amu^½ Å in mass-weighted distance, and give 1.24 eV to phonons, so the emission peaks at 0.78 eV. Of that relaxation, 0.23 eV is the correction for the cell's size, mostly for the ions' polarisation beyond it. The motion and its forces are only those within the cell. By the forces that set off that motion, the phonons' mean energy is 55 meV, and so the Huang–Rhys factor is 23. That makes the band 0.61 eV wide at half its height in the cold, and 0.69 eV at 300 K. The two states' parabolas cross 0.12 eV up, which is the classical barrier to capture without light. Any error in HSE06's gap passes into these energies. This capture is at the level (+1/0), 1.67 eV above the valence-band top and 2.02 eV below the conduction-band bottom. That isn't among the levels above, since the state at a charge of 0 misses being stable by 0.33 eV where it comes nearest. In that state, with one unpaired electron and 93% of the atoms' spin on two O, one O atom nearby moves 1.5 Å, and then has 1 O at 1.34 Å.", "At a charge of +1, 0, −1 and −2 at least one starting structure didn't settle, or rearranged the whole cell, and is left out. It didn't settle on every site, so a lower one may have been missed. At a charge of −1 or above, the vacancy's holes can bond the anions around it in many ways. So further starting structures brought those anions together, or moved one towards the empty site. The most promising new structures, if any, were also relaxed in r²SCAN, and count where it finds them clearly lower. A still lower one isn't ruled out.", "These further numbers aren't settled. States at a charge of +1, −1 and −2 aren't counted, since the whole cell rearranged. If they are counted, then by r²SCAN's own states, at +1, 0, −1, −2 and −3, without the trapped one, the uncounted state at a charge of +1 misses being stable by 0.26 eV, the uncounted state at a charge of −1 misses being stable by 0.72 eV and the uncounted state at a charge of −2 misses being stable by 0.47 eV.", "The remaining notes are on the crystal's structure and ground state.", "The crystal's relaxation moved far from the starting structure.", "Such an estimate is often off by about 10 meV per atom. The estimate rests on a structure that a learned potential relaxed, and DFT didn't.", "Another structure of this formula, one from the Materials Project in space group P2_1/c, lies 11 meV per atom below the crystal.", "Without spin–orbit coupling, a wide gap in r²SCAN of an oxide of Bi is typically within about 10% of the measured edge of absorption."]}, "run_times": {"this_property": ["Our DFT code, r²SCAN single point (17 atoms, 36 k-points): 12 s on 4 vCPUs (AMD EPYC).", "Our DFT code, HSE06 single point with band energies (17 atoms, 36 k-points, bands at 4 k-points): 94 s on 16 vCPUs (AMD EPYC).", "Our DFT code, r²SCAN single point with band energies (17 atoms, 90 k-points, bands at 4 k-points): 34 s on 4 vCPUs (AMD EPYC).", "Our DFT code, r²SCAN DFPT Γ-point phonons, permittivity and Born charges with their ground state (17 atoms, 75 k-points, further k-points of its own for the field's response): 86 s on 16 vCPUs (AMD EPYC).", "pydefect, finite-size charge corrections, 47 runs: 2 to 6 s each on 4 vCPUs, summing to 2.2 min.", "Its runs, timed or not, include those on the perfect crystal, and any on an element, but not those behind its hull of competing phases."]}}